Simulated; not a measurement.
{"formula": "Fr3FeCl5", "space_group": "I4/mcm", "property": "relaxed structure and formation energy", "method": {"name": "r²SCAN+U+rVV10 (U = 2.5 eV on Fe)", "program": "dft", "known_error": "On oxides and halides with a U in our tests, it missed measured formation enthalpies by 0.03 eV per atom and volumes by 2% on average."}, "notes": ["DFT took every step of the relaxation. No distortion of lower symmetry was looked for, except any that an order of spins or orbitals brings, so the crystal may be unstable against one.", "The values with spin–orbit coupling rest on a further run, with no atom moved and the spins started along c. All the others leave it out.", "The hull is built from a list of measured and predicted phases of these elements, in the same method. Most of those were relaxed by a learned potential and then loosely by DFT, which in a few left the potential's cell as it was.", "The energies of the metals with a U, and of O₂, F₂ and Cl₂, each have a shift that is fitted to measured formation enthalpies.", "A label such as Fr1 counts that element's sites, in the structure's order.", "The formation energy is relative to bcc Fr (a calculated form, as the solid has never been made), Fe's fitted energy and Cl₂'s fitted energy.", "Our list of phases has no other structure of this formula, so none was compared.", "Nearly all the compounds of Fr from which the hull is built are copies of like elements' compounds, so a missing competing phase is likelier than usual.", "Francium has no stable isotope, so this crystal is radioactive.", "In our tests on five chlorides and bromides, the gap in r²SCAN with a U was up to 1.5 eV too narrow.", "r²SCAN+U+rVV10 can choose the wrong magnetic order, or give one to a crystal that really has none."], "caution": "Some of these results are doubtful; see the notes after them.", "values": {"formation_energy_eV_per_atom": -1.915, "energy_above_hull_meV_per_atom": 15, "band_gap_eV": 2.91, "gap_is_direct": false, "least_direct_gap_eV": 2.93, "density_g_per_cm3": 4.71, "volume_Å3_per_atom": 35.31, "magnetic_order": "ferromagnetic", "kind_of_order_is_decided_in_this_method": false, "net_moment_μB_per_formula_unit": 4.0, "formation_energy_with_spin_orbit_eV_per_atom": -1.915, "band_gap_with_spin_orbit_eV": 2.91, "dimensions_of_bonding": 3, "is_polar": false, "nearest_neighbours_Å": {"Fe–Cl": 2.31, "Fr–Cl": 3.46}, "neighbours": {"Fr1": "10 Cl (2 at 3.73 and 8 at 3.82 Å)", "Fr2": "8 Cl (2 at 3.46, 2 at 3.48 and 4 at 3.66 Å)", "Fe": "4 Cl at 2.31 Å [FeCl₄ tetrahedron]", "Cl1": "6 Fr (4 at 3.46 and 2 at 3.73 Å)", "Cl2": "1 Fe at 2.31 Å and 5 Fr (1 at 3.48, 2 at 3.66 and 2 at 3.82 Å)"}, "lowest_mixture_of_other_formulas": [{"formula": "FrFeCl3", "space_group": "C2/m", "share_of_atoms": 0.556, "formation_energy_eV_per_atom": -1.707, "structure_is_by_analogy": true}, {"formula": "FrCl", "space_group": "Pm-3m", "share_of_atoms": 0.444, "formation_energy_eV_per_atom": -2.21, "structure_is_by_analogy": true}], "energy_above_that_mixture_meV_per_atom": 15}, "structure": {"cell": {"a": 9.229, "c": 14.924}, "sites": [["Fr", "4a", 0, 0, 0.25], ["Fr", "8h", 0.1618, 0.6618, 0], ["Fe", "4b", 0, 0.5, 0.25], ["Cl", "4c", 0, 0, 0], ["Cl", "16l", 0.1417, 0.6417, 0.3428]], "relaxed_in": "r²SCAN+U+rVV10 (U = 2.5 eV on Fe)", "before_relaxation": {"source": "a guess, made by putting other elements into another crystal's structure, with its cell estimated from like compounds, by learned potentials and a fit to DFT's volumes", "space_group": "I4/mcm", "cell": {"a": 9.398, "c": 14.987}, "sites": [["Fr", "4a", 0, 0, 0.25], ["Fr", "8h", 0.165, 0.665, 0], ["Fe", "4b", 0, 0.5, 0.25], ["Cl", "4c", 0, 0, 0], ["Cl", "16l", 0.1399, 0.6399, 0.3434]]}}, "notes_on_the_results": {"notes": ["The lowest orders that were compared lie within 1 meV per magnetic atom of each other, so in this method the crystal would order only below about 10 K, if at all, unless other pairs of spins couple more strongly.", "The relaxed crystal is itself among the listed phases, one built by analogy with a form of Cs₃MnCl₅.", "The magnetic order is undecided, since the lowest states are too close to rank with confidence.", "The gap depends on the order: in r²SCAN+U+rVV10 and on the same k-points, another state, with opposed spins and no net moment, has a gap that is 0.06 eV wider.", "Occupations of the d shells' natural orbitals, out of 1 for each spin, with U = 2.5 eV on Fe: Fe, majority 1.00 × 4, 0.99 and minority 0.99, 0.10 × 2, 0.07, 0.05.", "The electrons with a U may settle in several states, and this is the lowest that a search found in this cell.", "The band gap is indirect, from the zone-boundary point k = (0.5, 0.5, 0) to Γ. Both edges of the gap belong to the minority spin. The least direct gap within one spin lies at the zone-boundary point k = (0.5, 0.5, 0). Here k is in the reciprocal axes of the conventional cell."]}, "run_times": {"relaxation_and_ground_state": ["r²SCAN+U+rVV10 single point, 9 runs (18 atoms): from 72 s (2×2×2 k-mesh, spin-polarised, light settings) to 2.5 min (16 k-points, spin-polarised) on 4 vCPUs (Intel Xeon), summing to 16 min.", "r²SCAN+U+rVV10 single point, 5 runs (36 atoms, spin-polarised, light settings): from 43 s (8 k-points) to 1.7 min (16 k-points) on 16 vCPUs (Intel Xeon), summing to 5.1 min.", "r²SCAN+U+rVV10 search for the lowest filling of the orbitals, 2 runs (18 atoms, 9 k-points, spin-polarised, light settings): 67 s to 14 min each on 4 vCPUs (Intel Xeon).", "r²SCAN+U+rVV10 relaxation, 3 runs (18 atoms, spin-polarised): from 75 s (75 k-points, 2 steps) to 2.3 min (16 k-points, 7 steps) on 16 vCPUs (Intel Xeon), summing to 5.1 min.", "r²SCAN+U+rVV10 single point with band energies, 3 runs (18 atoms, spin-polarised): from 60 s (16 k-points, bands at 13 k-points) to 1.8 min (75 k-points, bands at 15 k-points) on 16 vCPUs (Intel Xeon), summing to 4.2 min.", "r²SCAN+U+rVV10+SOC single point with band energies (18 atoms, 16 k-points, bands at 13 k-points): 4.0 min on 16 vCPUs (Intel Xeon).", "Together these used 7.0 vCPU-hours."]}}